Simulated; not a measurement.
{"formula": "Sr3Pt2Bi4", "space_group": "C2/m", "property": "plasma frequency and Fermi velocity", "method": {"name": "r²SCAN+rVV10", "program": "The DFT code and BoltzTraP2 26.3.1", "known_error": "In our tests on 28 metals, its plasma frequencies missed the measured ones by 13% in the median and were mostly too high, most of all in the magnets Fe and FeSn, at 1.7 and 2.6 times the measured."}, "notes": ["BoltzTraP2 interpolated the bands from 218 irreducible k-points. The sums over the Fermi surface are at 300 K, without spin–orbit coupling. The plasma frequency is Drude's, unscreened. All electrons are taken to have one mean free path λ, which isn't calculated. Correlations that make electrons heavier are left out."], "values": {"plasma_frequency_eV": 2.74, "rms_fermi_velocity_1e5_m_per_s": 5.15, "resistivity_times_mean_free_path_1e-16_ohm_m2": 36.5, "lowest_plasma_frequency_eV": 1.5, "highest_plasma_frequency_eV": 3.34, "resistivity_times_mean_free_path_along_best_axis_1e-16_ohm_m2": 27.9, "resistivity_times_mean_free_path_along_worst_axis_1e-16_ohm_m2": 86.6}, "structure": {"cell": {"a": 11.894, "b": 4.719, "c": 9.514, "beta": 99.53}, "sites": [["Sr", "2a", 0, 0, 0], ["Sr", "4i", 0.3802, 0, 0.3039], ["Pt", "4i", 0.2894, 0, 0.5833], ["Bi", "4i", 0.089, 0, 0.3741], ["Bi", "4i", 0.2929, 0, 0.8933]], "relaxed_in": "r²SCAN+rVV10", "starting_structure": "a calculated one from the Alexandria database"}, "ground_state": {"method": "r²SCAN+rVV10", "program": "dft", "energy_above_hull_meV_per_atom": 68, "magnetic_order": "none"}, "notes_on_the_results": {"notes": ["The plasma frequency is 3.34 eV at 11° from [10−1], 3.02 along b and 1.50 at 2° from [101], with a root mean square of 2.74. On their own k-mesh, these sums have 0.32 states per eV and atom at the Fermi level.", "The resistivity times λ is 27.9 × 10⁻¹⁶ Ω m² at 12° from [10−1], 28.7 along b and 86.6 along [101], with a harmonic mean of 36.5."]}, "run_times": {"this_property": ["r²SCAN+rVV10 single point with band energies, 3 runs (9 atoms, 200 k-points): from 13 s (bands at 86 k-points) to 26 s (bands at 320 k-points) on 16 vCPUs (AMD EPYC), summing to 56 s.", "BoltzTraP2, band interpolation and Boltzmann transport, 2 runs (9 atoms, 5 bands): 3 s (86 irreducible k-points) and 3 s (218 irreducible k-points) on 4 vCPUs (AMD EPYC).", "Together these used 15 vCPU-minutes."]}}